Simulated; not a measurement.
{"reaction": "PMe2(hmds) → PMe2 + hmds", "what": "Loss of hmds from (bis(trimethylsilyl)amino)dimethylphosphine as a radical, in the gas", "ligands": {"Me": "methyl", "hmds": "bis(trimethylsilyl)amido"}, "about": "Each species is calculated as one uncharged molecule in vacuum, in its lowest form found, whatever its form in a real solid, liquid or vapour. Molecules are chosen to fill series, and some have never been made.", "series": ["Loss of hmds from MMe2(hmds) as a radical, in the gas", "Loss of X from PMe2X as a radical, in the gas", "Loss of hmds from P(hmds)Z2 as a radical, in the gas"], "method": {"program": "The DFT code, in Gaussian basis sets, with all electrons and scalar relativity (X2C).", "structures": "Shapes, conformers and spins were searched with the learned potential OrbMol-v2. The lowest few of each spin were then relaxed in PBE0-D3(BJ), which also gave the harmonic vibrations. That used x2c-TZVPPall on C and H, and the energies' basis on other atoms.", "energies": "Single points on those structures, each with a search for lower electronic states, in x2c-TZVPPall (quadruple zeta from K on) with added diffuse functions, and with no counterpoise correction. Open shells are unrestricted, and so is a singlet where that lowers it. Each species has the spin that is lowest in ωB97M-V, which is the main method. ωB97M(2) is a double hybrid.", "CCSD(T)": "On restricted Hartree–Fock orbitals, in x2c-TZVPPall, plus MP2's change on going to x2c-QZVPPall with added diffuse functions. Hf to Hg instead have cc-pwCVTZ-PP and cc-pwCVQZ-PP, with core potentials. The valence is correlated, with any shells just under it, and the rest is frozen. It isn't extrapolated to a complete basis.", "thermal_terms": "An ideal gas at 1 bar, of rigid rotors with PBE0-D3(BJ)'s unscaled harmonic vibrations. The entropy of modes under about 100 cm⁻¹ is damped by Grimme's formula. Only one conformer counts, so entropies and free energies of floppy molecules are rough. All the methods share these terms, and the spin–orbit shift.", "charges_and_bond_orders": "Intrinsic charges and spin populations come from the DFT code's own form of intrinsic atomic orbitals, and bond orders are Wiberg–Mayer indices in similar orbitals.", "spin_orbit_coupling": "Only degenerate radicals' first-order lowering is counted, from their PBE0 orbitals, or for a free atom from the DFT code's built-in PBE atom."}, "check_against_measurements": "This reaction counts as unchecked, as the check had too few cases like it. On 36 measured main-group bond enthalpies (nearly all to H, halogens or alkyls, and none of them to Ga or In), ωB97M-V is off by a mean of 10 kJ/mol (3.1%), and passes the marks that were set beforehand.", "check_of_the_search": "Of 139 random reactions that were searched again, with 2.5 times the effort and other random starts, 0 of 263 species and 2 of 32 saddles came out over 4 kJ/mol lower. The largest fall in a barrier was 41 kJ/mol (13%). The reaction enthalpies moved by a mean of 0.1 kJ/mol (0.04%). That leaves out 1 whose repeat hadn't ended.", "products_less_reactants": {"enthalpy_at_298_K_kJ_per_mol": {"ωB97M-V": 345.7, "PBE0-D3(BJ)": 328.7, "r²SCAN-D4": 306.2, "ωB97M(2)": 348.8, "CCSD(T)": 342.7}, "agreement": "The 5 values agree on its sign. They span 43 kJ/mol, or 12% of ωB97M-V's.", "its_parts_kJ_per_mol": {"ωB97M-V electronic energy": 358.1, "spin–orbit shift": 0.0, "PBE0-D3(BJ) zero-point energy": -16.5, "heating to 298 K": 4.1}, "PBE0-D3(BJ)_entropy_at_298_K_J_per_mol_K": 218, "ωB97M-V_Gibbs_energy_at_1_bar_kJ_per_mol": {"298 K": 281, "500 K": 236, "700 K": 193}, "D3(BJ)_dispersion's_part_of_PBE0's_value_kJ_per_mol": 33.0}, "the_broken_bond_in_PBE0-D3(BJ)": {"ligand": "hmds", "distances_Å": {"P–N": 1.724}, "bond_order": 0.92, "relaxed_force_constant_N_per_m": 344, "ligand's_intrinsic_charge_e": -0.32, "ligand's_Bader_charge_e": -0.7, "electronic_energy_to_part_the_unrelaxed_fragments_kJ_per_mol": 359, "their_relaxation_afterwards_kJ_per_mol": {"the rest": -3, "the ligand": -16}}, "ceilings_on_the_rate": {"method": "A rough ceiling, as no path was searched: the equilibrium constant, times the rate at which the two products would rejoin if every collision of hard spheres 5 Å across did so, and at most kT/h. A barrier to rejoining, a change of spin or the need to line up makes the real rate lower, perhaps by powers of ten. It's the forward rate alone, in the high-pressure limit, so a small molecule at a reactor's pressure can be far slower, and a surface far faster. The rates aren't checked against measurements, and an error of 10 kJ/mol changes one 8-fold at 300 °C. The methods share their entropies, whose error can be tenfold too, and isn't in the spread.", "200 °C": {"log10_of_the_rate_per_s": {"ωB97M-V": -17.0, "PBE0-D3(BJ)": -15.1, "r²SCAN-D4": -12.6, "ωB97M(2)": -17.3, "CCSD(T)": -16.7}, "spread_across_methods_in_powers_of_ten": 4.7, "in_ωB97M-V": {"set_by": "the products' parting", "ΔH_kJ_per_mol": 345, "log10_of_the_prefactor_of_exp(−ΔH/RT)_per_s": 21.0}}, "300 °C": {"log10_of_the_rate_per_s": {"ωB97M-V": -10.4, "PBE0-D3(BJ)": -8.8, "r²SCAN-D4": -6.8, "ωB97M(2)": -10.7, "CCSD(T)": -10.1}, "spread_across_methods_in_powers_of_ten": 3.9, "in_ωB97M-V": {"set_by": "the products' parting", "ΔH_kJ_per_mol": 344, "log10_of_the_prefactor_of_exp(−ΔH/RT)_per_s": 20.9}}, "400 °C": {"log10_of_the_rate_per_s": {"ωB97M-V": -5.8, "PBE0-D3(BJ)": -4.5, "r²SCAN-D4": -2.7, "ωB97M(2)": -6.0, "CCSD(T)": -5.5}, "spread_across_methods_in_powers_of_ten": 3.3, "in_ωB97M-V": {"set_by": "the products' parting", "ΔH_kJ_per_mol": 342, "log10_of_the_prefactor_of_exp(−ΔH/RT)_per_s": 20.8}}}, "species": [{"species": "PMe2(hmds)", "name": "(bis(trimethylsilyl)amino)dimethylphosphine", "formula": "C8H24NPSi2", "spin": "singlet", "starts_relaxed": {"by the learned potential": 32, "by DFT, until clearly higher": 2}, "in_PBE0-D3(BJ)": {"bonds_to_the_centre": [{"ligand": "Me", "count": 2, "distances_Å": {"P–C": 1.836}, "bond_order": 0.95, "relaxed_force_constant_N_per_m": 285, "ligand's_intrinsic_charge_e": -0.2}, {"ligand": "hmds", "count": 1, "distances_Å": {"P–N": 1.724}, "bond_order": 0.92, "relaxed_force_constant_N_per_m": 344, "ligand's_intrinsic_charge_e": -0.32}], "angles_degrees": {"C–P–C": [101], "C–P–N": [105, 106]}, "centre's_charge_e": {"intrinsic": 0.71, "Bader": 1.76}, "dipole_moment_D": 1.12, "highest_filled_level_eV": -6.11, "orbital_gap_eV": 5.82, "zero_point_energy_kJ_per_mol": 802.0, "entropy_at_298_K_J_per_mol_K": 604, "strongest_harmonic_infrared_bands_[cm⁻¹,km/mol]": [[843, 121], [868, 297], [918, 365], [987, 413], [1269, 153]], "atoms_Å": "P 0.000 0.000 0.000; C 0.371 0.309 -1.772; H -0.571 0.279 -2.324; H 0.861 1.263 -1.971; H 1.002 -0.500 -2.142; C -0.947 1.513 0.419; H -0.502 2.443 0.070; H -1.070 1.556 1.502; H -1.940 1.410 -0.026; C 1.902 -2.757 0.324; Si 1.840 -1.385 1.598; C 3.495 -1.394 2.478; C 0.528 -1.740 2.882; N 1.514 0.161 0.808; Si 2.716 1.418 0.586; C 3.555 1.863 2.203; C 3.999 0.851 -0.657; C 1.999 3.041 -0.023; H 2.686 -2.563 -0.412; H 0.953 -2.856 -0.206; H 2.123 -3.714 0.804; H 3.661 -2.415 2.833; H 3.513 -0.737 3.347; H 4.335 -1.136 1.831; H 0.744 -2.680 3.395; H -0.462 -1.819 2.429; H 0.500 -0.946 3.631; H 4.335 1.163 2.498; H 2.828 1.927 3.017; H 4.018 2.847 2.095; H 4.795 1.592 -0.769; H 3.545 0.694 -1.638; H 4.461 -0.091 -0.354; H 1.347 3.498 0.724; H 1.457 2.984 -0.966; H 2.844 3.719 -0.175"}}, {"species": "PMe2", "name": "dimethylphosphorus", "formula": "C2H6P", "spin": "doublet", "⟨S²⟩_in_ωB97M-V": 0.753, "starts_relaxed": {"by the learned potential": 16, "by DFT, until clearly higher": 1}, "in_PBE0-D3(BJ)": {"bonds_to_the_centre": [{"ligand": "Me", "count": 2, "distances_Å": {"P–C": 1.839}, "bond_order": 1.02, "relaxed_force_constant_N_per_m": 285, "ligand's_intrinsic_charge_e": -0.17}], "angles_degrees": {"C–P–C": [98]}, "centre's_charge_e": {"intrinsic": 0.34, "Bader": 1.01}, "centre's_intrinsic_spin_population": 0.97, "dipole_moment_D": 1.52, "highest_filled_level_eV": -5.94, "orbital_gap_eV": 3.81, "zero_point_energy_kJ_per_mol": 193.1, "entropy_at_298_K_J_per_mol_K": 293, "strongest_harmonic_infrared_bands_[cm⁻¹,km/mol]": [[718, 21], [967, 27], [1459, 22], [3030, 22], [3103, 15]], "atoms_Å": "P 0.000 0.000 0.000; C 0.549 -0.385 -1.713; H -0.306 -0.633 -2.349; H 1.062 0.476 -2.142; H 1.233 -1.237 -1.720; C -0.792 -1.613 0.393; H -1.197 -1.593 1.405; H -0.068 -2.429 0.323; H -1.608 -1.826 -0.304"}}, {"species": "hmds", "name": "bis(trimethylsilyl)aminyl radical", "formula": "C6H18NSi2", "smiles": "C[Si](C)(C)[N][Si](C)(C)C", "spin": "doublet", "⟨S²⟩_in_ωB97M-V": 0.754}], "run_times": ["search over shapes, conformers and spins, with the learned potential OrbMol-v2, 3 runs (9 to 36 atoms): 14 to 256 s each on 4 vCPUs (AMD EPYC, Intel Xeon).", "PBE0-D3(BJ) relaxations and vibrations, in the DFT code (36 atoms): 288 s on 16 vCPUs (AMD EPYC).", "single points in four functionals, with PBE0's charges and bond orders, in the DFT code (36 atoms): 204 s on 16 vCPUs (AMD EPYC).", "PBE0-D3(BJ) relaxations and vibrations, in the DFT code (9 atoms): 53 s on 4 vCPUs (AMD EPYC).", "single points in four functionals, with PBE0's charges and bond orders, in the DFT code (9 atoms): 57 s on 4 vCPUs (AMD EPYC).", "PBE0-D3(BJ) relaxations and vibrations, in the DFT code (27 atoms): 251 s on 8 vCPUs (AMD EPYC).", "single points in four functionals, with PBE0's charges and bond orders, in the DFT code (27 atoms): 218 s on 8 vCPUs (AMD EPYC).", "CCSD(T) in a triple-zeta basis, and MP2 in a quadruple-zeta one, in the DFT code, 2 runs (27 to 36 atoms): 61 to 80 s each on one H200.", "CCSD(T) in a triple-zeta basis, and MP2 in a quadruple-zeta one, in the DFT code (9 atoms): 36 s on 8 vCPUs (AMD EPYC).", "PBE0-D3(BJ) single points of the two unrelaxed fragments, in the DFT code (27 atoms): 21 s on 8 vCPUs (AMD EPYC)."]}